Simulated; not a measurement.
{"formula": "NbRu", "space_group": "P4/mmm", "property": "orbital make-up of the electronic states", "method": {"name": "r²SCAN, with Löwdin's projections of the states", "program": "our DFT code", "known_error": "In our tests on 61 crystals, our DFT code and VASP agreed within 0.05 eV on a centre and 1 point on a share nine times in ten, but another choice of orbitals often changes a share by 10 to 60% of itself, and typically moves a centre by 0.1 eV, or by 0.3 for an early metal's d and 0.7 for a metal's p."}, "notes": ["Our DFT code projects the states on free atoms' orbitals, made orthogonal by Löwdin's method, and our own script averages over energy, so counts and shares are approximate.", "A shell's centre is the mean energy of the middle 80% of its filled states, over all its element's atoms, and its marks are the means around their 10% and 90% points. Its count includes its share of the bonds, so a formally empty shell has one too.", "Energies are from the Fermi level, and states are counted down to −12 eV, or −17 for Nb 4d. A shell may have gaps between its marks, so its centre is a mean and needn't be a level. Weight in a distant band can pull a mark far out, and the centre too.", "Densities of states are of both spins, and are converged to about 5%, except beside narrow peaks and in dips. Those at the Fermi level are averaged over about 0.1 eV, so beside a steep edge they take in its tail.", "The rest of the states lies in shells that aren't named, such as most elements' outer s, or in no orbital, as between the atoms. Most metals' empty p shells aren't projected on, so their neighbours' counts and shares take in part of that weight.", "The remaining notes are on the crystal's structure and ground state.", "A real form can lie above another if it is made at high pressure or temperature. DFT can also misrank two forms, as r²SCAN puts rutile above anatase, and hcp Co above bcc."], "caution": "The crystal's structure or ground state is in some doubt; see the notes after the results.", "values": {"filled_shells": {"Nb 4d": {"electrons_per_atom": 4.0, "centre_eV": -3.25, "lower_mark_eV": -5.1, "upper_mark_eV": -0.6}, "Ru 4d": {"electrons_per_atom": 7.3, "centre_eV": -3.24, "lower_mark_eV": -4.9, "upper_mark_eV": -1.2}}, "states_at_the_fermi_level_per_eV_per_atom": 1.12, "mean_states_per_eV_per_atom_in_ranges_from_the_fermi_level": {"−1.5 to 0 eV": 0.56, "−0.3 to 0 eV": 0.96, "0 to 0.3 eV": 1.3, "0 to 1.5 eV": 1.32}, "shares_at_the_fermi_level_percent": {"Nb 4d": 53, "Ru 4d": 39, "the rest": 8}, "states_at_the_fermi_level_per_eV_per_atom_of_its_element": {"Nb 4d": 1.18, "Ru 4d": 0.87}}, "structure": {"cell": {"a": 3.051, "c": 3.39}, "sites": [["Nb", "1a", 0, 0, 0], ["Ru", "1d", 0.5, 0.5, 0.5]], "relaxed_in": "r²SCAN", "starting_structure": "a calculated one from the Materials Project"}, "ground_state": {"method": "r²SCAN", "program": "our DFT code", "energy_above_hull_meV_per_atom": 80, "magnetic_order": "none"}, "notes_on_the_results": {"notes": ["Within 1.5 eV of the Fermi level the density of states, per eV and atom and averaged over about 0.1 eV, is highest (1.76) at the upper end of that range. Within 1.5 eV of the Fermi level it is lowest (0.33) at −0.75 eV.", "The remaining notes are on the crystal's structure and ground state.", "The crystal lies 80 meV per atom above another structure of this formula, one built by analogy with a form of Nb₅VRu₆, in space group Immm."]}, "run_times": {"this_property": ["Our DFT code, r²SCAN single point with density of states (2 atoms, 1,584 k-points, 8,379-point k-mesh for the density of states): 7 s on 4 vCPUs (AMD EPYC)."]}}